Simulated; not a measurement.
{"material": "amorphous GeO₂", "defect": "interstitial H", "method": "These results are calculated by density functional theory, in the hybrid HSE06 unless a key names another functional. The film is modelled by 6 periodic cells, with no surface, which were chosen from 11 for a low energy and a wide gap. First the learned potential PET-MAD-S 1.6 quenched them from the melt at about 60 K/ps, with springs to keep hot anions from pairing. r²SCAN then aged each by keeping whichever of over 100 local disturbances lowered it, and r²SCAN+rVV10 relaxed it to zero stress. Plain r²SCAN then relaxed its atoms once more. Each site is a random hollow of a cell. The film only relaxes about the defect, and isn't melted or annealed with it, so an impurity that was there during growth may be bonded otherwise. The search can move the defect by a bond or more, and to another place at each charge. Our plane-wave PAW DFT code relaxed each charge at fixed volume and spin, first in r²SCAN (500 eV) from distorted starts and from the neighbouring charges' structures, and then in HSE06 (450 eV) from the best of those, at the k-point (¼, ¼, ¼), with Γ too for the band edges. Spin–orbit coupling and zero-point motion are left out. Charged cells have Kumagai and Oba's correction, and vertical levels that of Gake et al., both in our own code, with the film's dielectric constants from perturbation theory in r²SCAN, at Γ in one to three of its cells.", "known_error": "In our tests, mostly on vacancies, H and main-group guests in oxides and nitrides, a site's thermodynamic level in HSE06 moved by 0.05 eV in VASP at the same structures (root mean square), by 0.2 in a cell four times as large, and by 0.2 with 60% more starts, which moved a mean of six sites by 0.1. Most hardly moved, and a few by 1 eV or more. Those starts moved HSE06's vertical levels by 0.4 eV, and formation energies in both HSE06 and r²SCAN by 0.2, apart from two sites in Si₃N₄. Where we compared them, HSE06's gaps of such cells lay from about 1.5 eV under measured ones (SiO₂ and AlN) to about 1 over (Nb₂O₅), so whether a level near an edge is in a real film's gap isn't settled.", "check_against_measurements": "In HSE06, eleven vertical levels in amorphous oxides were 0.9 eV from measured absorption, photoemission and detrapping energies (root mean square), which misses our bar of 0.6, though an absorption also has the attraction that these leave out. The error in a change was 1.2 eV, against 2.1 for predicting none. HSE06's thermodynamic levels in two silicate glasses failed against redox potentials in melts: under 80% of pairs were in order, and changes were worse than predicting none. A melt compensates each charge and these cells don't, and the errors follow the defect's charge, by about 1 eV for each unit.", "definitions": "A level is the Fermi level at which two relaxed charges are equal in energy, whatever barrier lies between them. A vertical level keeps the atoms of its first charge, and has no attraction between electron and hole. Each method's edges are its own highest filled and lowest empty levels of the same cell with nothing added. They can be tail states, and they and the film's own traps can lie on the miscoordinated atoms that a fast quench leaves. U is the level at which a charge gains an electron less that at which it loses one. It is given only at sites where every carrier is on or beside the defect, so its mean needn't be the difference of the mean levels. A carrier counts as spread if under about half of it lies in a sphere of 15 atoms' volume. So small a cell can't hold a shallow, hydrogen-like state. A state with no unpaired electron is spin-restricted. Each method has its own state of each charge, which is the lowest that it found, except that one with a spread carrier has to be 0.7 eV lower to count, and one with a carrier trapped elsewhere 0.5 eV. Charges that weren't tried can be lower, as the film itself can trap further carriers. A bond is any contact within 0.45 Å of the covalent radii's sum that no third atom bridges at over 80°. Formation energies have the Fermi level at the method's own valence edge, and exchange atoms with H₂ molecules. They leave out what the glass itself gained, where undoing the defect shows a gain. An atom's spin or share is that in its Voronoi cell.", "charges_tried": ["+1", "0", "−1"], "site": "2 of 6", "place_angstrom": [0.21, 7.67, 9.59], "the_host_cells_atoms_by_number_of_bonds_in_r2scan": {"Ge": {"4": 36}, "O": {"2": 72}}, "structure_before_relaxing_made_from_the_r2scan_host": {"lattice_angstrom": [[11.994, -0.055, -0.457], [-0.064, 13.009, -0.021], [-0.457, 0.013, 11.754]], "positions_angstrom": {"Ge1": [7.3, 2.34, 7.74], "Ge2": [1.09, 11.44, 0.11], "Ge3": [5.47, 3.15, 1.85], "Ge4": [3.83, 7.28, 7.82], "Ge5": [9.53, 8.63, 2.75], "Ge6": [8.11, 8.25, 7.25], "Ge7": [3.83, 7.45, 4.79], "Ge8": [6.72, 4.62, 4.1], "Ge9": [0.98, 6.2, 7.11], "Ge10": [3.81, 0.71, 3.23], "Ge11": [1.48, 1.6, 10.77], "Ge12": [1.47, 12.85, 5.11], "Ge13": [7.43, 9.04, 10.18], "Ge14": [3.12, 9.73, 11.31], "Ge15": [3.67, 4.79, 3.41], "Ge16": [11.74, 3.31, 0.39], "Ge17": [9.01, 2.86, 5.45], "Ge18": [10.55, 12.72, -0.31], "Ge19": [7.4, 6.18, 11.47], "Ge20": [8.37, 11.04, 0.94], "Ge21": [4.8, 7.33, 10.65], "Ge22": [1.98, 1.33, 7.74], "Ge23": [4.63, 1.23, 11.28], "Ge24": [10.37, 5.74, 1.64], "Ge25": [10.98, 8.35, 5.73], "Ge26": [3.99, 10.48, 8.29], "Ge27": [5.05, 0.28, 8.36], "Ge28": [9.55, 2.2, 9.81], "Ge29": [11.16, 3.31, 3.51], "Ge30": [7.72, 5.34, 8.5], "Ge31": [1.89, 3.65, 5.6], "Ge32": [5.19, 11.58, 1.57], "Ge33": [1.78, 9.92, 6.02], "Ge34": [0.87, 13.34, 2.28], "Ge35": [10.55, 4.41, 7.74], "Ge36": [6.94, 7.78, 4.35], "O37": [7.86, 2.24, 9.4], "O38": [2.5, 1.13, 2.12], "O39": [5.7, 6.48, 11.89], "O40": [-1.41, 2.97, 9.07], "O41": [10.24, 8.97, 4.3], "O42": [6.8, 4.12, 2.42], "O43": [7.4, 3.29, 4.96], "O44": [4.49, 12.12, 3.08], "O45": [7.03, 4.07, 7.52], "O46": [4.67, 12.85, 0.51], "O47": [6.0, 2.44, 0.37], "O48": [1.86, 9.96, -0.32], "O49": [9.89, 4.22, 6.12], "O50": [8.22, 7.65, 10.91], "O51": [9.85, 2.27, 4.05], "O52": [0.22, 9.52, 6.7], "O53": [3.33, 0.41, 8.34], "O54": [7.82, 8.27, 2.91], "O55": [1.02, 1.81, 9.09], "O56": [7.39, 8.74, 5.74], "O57": [11.37, 11.22, -0.68], "O58": [2.59, 8.61, 5.21], "O59": [0.21, 3.27, 5.37], "O60": [2.58, 3.56, 4.01], "O61": [3.15, 2.06, 10.89], "O62": [9.46, 5.46, 8.6], "O63": [4.46, 10.11, 1.01], "O64": [5.26, 8.08, 3.99], "O65": [5.27, 11.62, 7.91], "O66": [11.98, 2.78, 2.06], "O67": [4.09, 4.27, 1.8], "O68": [0.99, 0.32, 6.7], "O69": [3.06, 6.42, 3.59], "O70": [5.6, 0.65, 9.97], "O71": [11.61, 5.08, 0.57], "O72": [0.65, 2.89, 11.63], "O73": [2.58, 10.77, 7.31], "O74": [4.51, 8.89, 7.85], "O75": [4.41, 6.71, 6.28], "O76": [2.59, 2.71, 6.87], "O77": [0.31, 13.44, 3.92], "O78": [5.04, 4.74, 4.51], "O79": [6.9, 11.31, 1.81], "O80": [9.74, 2.93, 11.39], "O81": [2.06, 7.32, 7.94], "O82": [3.62, 10.73, 9.97], "O83": [7.93, 9.41, 8.55], "O84": [9.83, 8.08, 7.01], "O85": [5.72, 8.79, 10.31], "O86": [9.55, 10.11, 1.82], "O87": [4.5, 6.4, 9.18], "O88": [2.08, 5.3, 6.12], "O89": [3.26, 7.99, 11.12], "O90": [7.21, 6.86, 7.81], "O91": [7.19, 5.08, 10.13], "O92": [11.65, 13.74, 0.64], "O93": [10.46, 4.89, 3.18], "O94": [1.53, 11.14, 4.8], "O95": [1.25, 11.67, 1.85], "O96": [-2.0, 0.58, 10.39], "O97": [11.81, 6.82, 5.54], "O98": [8.61, 1.74, 6.73], "O99": [5.07, 1.9, 3.04], "O100": [8.75, 5.49, 1.02], "O101": [12.15, 5.08, 7.77], "O102": [1.73, 12.87, -0.7], "O103": [9.11, 12.6, 0.67], "O104": [3.1, 0.61, 4.83], "O105": [7.48, 6.12, 4.56], "O106": [7.74, 10.5, 11.05], "O107": [5.89, 1.41, 7.34], "O108": [10.54, 7.45, 1.95], "H109": [0.21, 7.67, 9.59]}}, "gap_in_hse06_ev": 5.3, "gap_in_r2scan_ev": 4.03, "levels": [{"charges": "+1/0", "above_valence_edge_in_hse06_ev": 4.29, "below_conduction_edge_in_hse06_ev": 1.01, "above_valence_edge_in_r2scan_ev": 3.34, "notes_on_hse06": ["Here the spin changes on the atoms beside the H, and hardly on the H itself."]}, {"charges": "0/−1", "above_valence_edge_in_hse06_ev": 3.68, "below_conduction_edge_in_hse06_ev": 1.62, "above_valence_edge_in_r2scan_ev": 2.77, "notes_on_hse06": ["Here the spin changes on the atoms beside the H, and hardly on the H itself."]}, {"charges": "+1/−1", "above_valence_edge_in_hse06_ev": 3.99, "below_conduction_edge_in_hse06_ev": 1.32, "above_valence_edge_in_r2scan_ev": 3.05}], "vertical_levels": [{"from_charge": "0", "to_charge": "+1", "above_valence_edge_in_hse06_ev": 1.72, "below_conduction_edge_in_hse06_ev": 3.59}, {"from_charge": "0", "to_charge": "−1", "above_valence_edge_in_hse06_ev": 5.68, "below_conduction_edge_in_hse06_ev": -0.38, "notes_on_hse06": ["Here it lies within the conduction band."]}, {"from_charge": "−1", "to_charge": "0", "above_valence_edge_in_hse06_ev": 1.78, "below_conduction_edge_in_hse06_ev": 3.52}], "u_by_charge_in_hse06_ev": {"0": -0.61}, "states_in_hse06": [{"charge": "+1", "unpaired_electrons": 0, "carriers": "on or beside the defect", "lowest_of_the_charges_tried_at_fermi_levels": "below 3.99 eV", "formation_energy_in_hse06_ev": -3.17, "formation_energy_in_r2scan_ev": -2.23, "correction_included_in_hse06_ev": 0.32, "bonds_of_the_added_H": "O at 0.97 Å", "unpaired_electrons_tried_in_either_method": [0], "starts": {"HSE06": 1, "r²SCAN": 26}, "largest_force_ev_per_angstrom": 0.03, "relaxed_positions_of_atoms_that_moved_over_0.15_angstrom": {"Ge33": [1.96, 9.97, 5.99], "O73": [2.5, 10.68, 7.46], "H109": [0.16, 9.92, 7.58]}}, {"charge": "0", "unpaired_electrons": 1, "carriers": "on or beside the defect", "formation_energy_in_hse06_ev": 1.13, "formation_energy_in_r2scan_ev": 1.11, "bonds_of_the_added_H": "O at 0.96 Å", "atoms_with_most_spin": [{"atom": "Ge6", "spin": 0.53, "from_the_added_atom_angstrom": 2.8, "bonds": "O at 1.78, O at 1.78, O at 1.83 Å"}, {"atom": "O90", "spin": 0.13, "from_the_added_atom_angstrom": 4.6, "bonds": "Ge at 1.73, Ge at 1.83 Å"}, {"atom": "O56", "spin": 0.1, "from_the_added_atom_angstrom": 3.6, "bonds": "Ge at 1.73, Ge at 1.78 Å"}], "other_minima": [{"uncorrected_energy_over_this_in_hse06_ev": -0.17, "unpaired_electrons": 1, "carriers": "some trapped elsewhere in the film"}], "unpaired_electrons_tried_in_either_method": [1], "starts": {"HSE06": 2, "r²SCAN": 34}, "largest_force_ev_per_angstrom": 0.029, "relaxed_positions_of_atoms_that_moved_over_0.15_angstrom": {"Ge5": [9.69, 8.69, 2.77], "Ge6": [8.17, 8.05, 7.41], "Ge9": [0.81, 6.32, 7.23], "Ge12": [1.52, 12.99, 5.08], "Ge25": [11.18, 8.81, 5.77], "Ge31": [1.78, 3.81, 5.6], "Ge33": [2.1, 10.11, 5.88], "Ge36": [7.09, 7.74, 4.45], "O41": [10.63, 9.1, 4.17], "O52": [0.61, 9.69, 6.68], "O53": [3.4, 0.54, 8.25], "O54": [8.03, 8.29, 3.09], "O56": [7.44, 8.62, 5.89], "O58": [2.8, 8.76, 5.07], "O60": [2.55, 3.71, 4.05], "O64": [5.41, 8.02, 4.05], "O65": [5.4, 11.61, 8.12], "O73": [2.96, 10.96, 7.1], "O75": [4.26, 6.64, 6.3], "O76": [2.51, 2.95, 6.92], "O83": [7.95, 9.3, 8.66], "O84": [9.94, 9.46, 6.85], "O88": [1.66, 5.51, 5.96], "O90": [6.98, 6.81, 8.05], "O91": [7.28, 4.93, 10.24], "O94": [1.7, 11.31, 4.7], "O97": [11.44, 7.12, 6.11], "O104": [3.12, 0.78, 4.81], "H109": [-1.71, 10.0, 8.06]}}, {"charge": "−1", "unpaired_electrons": 0, "lowest_of_the_charges_tried_at_fermi_levels": "above 3.99 eV", "formation_energy_in_hse06_ev": 4.81, "formation_energy_in_r2scan_ev": 3.88, "correction_included_in_hse06_ev": 0.23, "bonds_of_the_added_H": "O at 0.96 Å", "shortest_new_or_shortened_unbridged_contacts_between_the_films_cations": ["Ge6–Ge25 at 2.70 Å"], "other_minima": [{"uncorrected_energy_over_this_in_hse06_ev": 0.2, "unpaired_electrons": 0}], "unpaired_electrons_tried_in_either_method": [0], "starts": {"HSE06": 2, "r²SCAN": 21}, "largest_force_ev_per_angstrom": 0.055, "relaxed_positions_of_atoms_that_moved_over_0.15_angstrom": {"Ge5": [9.68, 8.63, 2.93], "Ge6": [8.5, 8.22, 7.15], "Ge7": [3.93, 7.59, 4.71], "Ge9": [0.79, 6.26, 7.36], "Ge13": [7.63, 9.04, 10.1], "Ge20": [8.45, 10.93, 1.03], "Ge21": [4.95, 7.41, 10.55], "Ge22": [1.95, 1.55, 7.68], "Ge25": [10.97, 8.61, 6.13], "Ge31": [1.7, 3.9, 5.59], "Ge33": [1.89, 9.88, 5.83], "Ge35": [10.61, 4.24, 7.76], "Ge36": [7.08, 7.73, 4.41], "O40": [-1.47, 2.75, 9.02], "O41": [10.25, 8.9, 4.53], "O52": [0.73, 8.64, 6.06], "O53": [3.28, 0.58, 8.2], "O54": [7.99, 8.2, 2.99], "O56": [7.31, 8.66, 5.84], "O58": [3.2, 9.14, 4.93], "O59": [0.17, 3.14, 5.29], "O60": [2.5, 3.78, 4.05], "O62": [9.58, 5.28, 8.69], "O64": [5.43, 7.87, 3.89], "O65": [5.13, 11.68, 7.8], "O68": [0.95, 0.53, 6.67], "O75": [4.16, 6.73, 6.23], "O76": [2.48, 3.0, 6.87], "O81": [2.07, 7.09, 8.21], "O83": [8.25, 9.4, 8.54], "O84": [11.14, 10.07, 7.1], "O85": [5.9, 8.83, 10.17], "O86": [9.64, 10.1, 1.99], "O87": [4.64, 6.43, 9.13], "O88": [1.52, 5.6, 5.91], "O89": [3.4, 8.05, 11.02], "O90": [7.46, 6.91, 7.89], "O94": [1.27, 11.19, 4.87], "O96": [-2.14, 0.47, 10.44], "O97": [11.23, 6.95, 6.76], "O101": [12.27, 4.74, 7.77], "O106": [7.9, 10.42, 11.14], "O108": [10.67, 7.46, 2.06], "H109": [-1.62, 10.31, 8.11]}}]}